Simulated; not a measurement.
{"series": "on several surfaces: ZrCl₄ dissociates at its bond to Cl", "what_changes": "the surface", "about": "These values are gathered from the members' own records, and the series may have further members that aren't given here. A pair of members is compared in the methods that have both. The methods disagree on it if two put it in opposite orders, each by more than any stated margin, and it's otherwise too close to tell if one is within that margin. Signs are counted likewise. A percentage is null where the mean size is within the margin. Agreement between methods doesn't show that they're right.", "quantities": [{"quantity": "the barrier from the lowest earlier minimum on the surface to the saddle, in eV", "methods_and_checks": [{"for": ["bare Ge(100), with buckled dimers (p(2×2))", "bare monoclinic HfO₂(-111)"], "about": "Plane-wave PAW DFT on slabs in the DFT code, with no zero-point terms. A learned potential proposed the structures, r²SCAN+rVV10 converged them, and any other method is a single point on those. This sort of step missed our check against measurements. Against 2 measured activation energies of water's and methanol's sticking on Si(001), with zero-point terms added, r²SCAN+rVV10 was off by 0.45 eV on average (123% of their mean size), and too low in each. On the same structures the error was 0.27 eV (74%) in HSE06-D3(BJ), 0.33 eV (92%) in rev-vdW-DF2, 0.15 eV (40%) in RPBE. An apparent activation energy of sticking is only a rough measure of the saddle's energy from the gas. No precursor was checked. RPBE has no dispersion term, so can put a state that dispersion binds, as it does a large adsorbed molecule, far too high. The methods' agreement is therefore also counted without it."}, {"for": ["bare TiN(100)", "bare cubic TaN(100), distorted"], "about": "Plane-wave PAW DFT on slabs in the DFT code, with no zero-point terms. A learned potential proposed the structures, r²SCAN+rVV10 converged them, and any other method is a single point on those. This sort of step missed our check against measurements. Against 10 barriers from the gas to the dissociation of H₂, CH₄ and NH₃ on elemental metals, derived from experiments, r²SCAN+rVV10 was off by 0.34 eV on average (55% of their mean size), and too low in 9. Of 24 differences over 0.3 eV between those cases, r²SCAN+rVV10 had the right sign in 24, and was off by 0.26 eV (35%) on average. Most of the references are for a rigid face, where ours relaxes. That of H₂ on Ru is on the way in from the gas, where ours is a later saddle. No precursor was checked. RPBE has no dispersion term, so can put a state that dispersion binds, as it does a large adsorbed molecule, far too high. The methods' agreement is therefore also counted without it."}], "members": [{"member": "bare Ge(100), with buckled dimers (p(2×2))", "r²SCAN+rVV10": 0.25, "HSE06-D3(BJ)": 0.23, "rev-vdW-DF2": 0.3, "RPBE": 0.18}, {"member": "bare TiN(100)", "note": "The program warned of one of its states in RPBE.", "r²SCAN+rVV10": 1.49, "rev-vdW-DF2": 1.42, "RPBE": 1.33}, {"member": "bare cubic TaN(100), distorted", "note": "No path was found."}, {"member": "bare monoclinic HfO₂(-111)", "r²SCAN+rVV10": 0.46, "HSE06-D3(BJ)": 0.47, "rev-vdW-DF2": 0.45, "RPBE": 0.5, "ωB97M-V": 0.47}], "agreement": {"margin": 0.03, "all methods but RPBE": {"on_each_member's_sign": {"agree": 3, "disagree": 0}, "on_each_pair's_order": {"agree": 3, "disagree": 0}}, "all methods": {"on_each_member's_sign": {"agree": 3, "disagree": 0}, "on_each_pair's_order": {"agree": 3, "disagree": 0}}, "rev-vdW-DF2 against r²SCAN+rVV10": {"on_each_member's_sign": {"agree": 3, "disagree": 0}, "on_each_pair's_order": {"agree": 3, "disagree": 0}, "mean_difference": -0.01, "mean_absolute_difference_as_percent_of_the_mean_size": 5.9, "mean_absolute_difference_in_changes_between_members_as_percent_of_their_mean_size": 9.7}, "HSE06-D3(BJ) against r²SCAN+rVV10": {"on_each_member's_sign": {"agree": 2, "disagree": 0}, "on_each_pair's_order": {"agree": 1, "disagree": 0}, "mean_difference": -0.005, "mean_absolute_difference_as_percent_of_the_mean_size": 4.2, "mean_absolute_difference_in_changes_between_members_as_percent_of_their_mean_size": 14.3}, "RPBE against r²SCAN+rVV10": {"on_each_member's_sign": {"agree": 3, "disagree": 0}, "on_each_pair's_order": {"agree": 3, "disagree": 0}, "mean_difference": -0.0633, "mean_absolute_difference_as_percent_of_the_mean_size": 12.3, "mean_absolute_difference_in_changes_between_members_as_percent_of_their_mean_size": 16.1}}}, {"quantity": "the largest rise on the whole way from the reactants to the products, any desorption included, in eV", "methods_and_checks": [{"for": ["bare Ge(100), with buckled dimers (p(2×2))", "bare monoclinic HfO₂(-111)"], "about": "Plane-wave PAW DFT on slabs in the DFT code, with no zero-point terms. A learned potential proposed the structures, r²SCAN+rVV10 converged them, and any other method is a single point on those. This sort of step missed our check against measurements. Against 2 measured activation energies of water's and methanol's sticking on Si(001), with zero-point terms added, r²SCAN+rVV10 was off by 0.45 eV on average (123% of their mean size), and too low in each. On the same structures the error was 0.27 eV (74%) in HSE06-D3(BJ), 0.33 eV (92%) in rev-vdW-DF2, 0.15 eV (40%) in RPBE. An apparent activation energy of sticking is only a rough measure of the saddle's energy from the gas. No precursor was checked. RPBE has no dispersion term, so can put a state that dispersion binds, as it does a large adsorbed molecule, far too high. The methods' agreement is therefore also counted without it."}, {"for": ["bare TiN(100)", "bare cubic TaN(100), distorted"], "about": "Plane-wave PAW DFT on slabs in the DFT code, with no zero-point terms. A learned potential proposed the structures, r²SCAN+rVV10 converged them, and any other method is a single point on those. This sort of step missed our check against measurements. Against 10 barriers from the gas to the dissociation of H₂, CH₄ and NH₃ on elemental metals, derived from experiments, r²SCAN+rVV10 was off by 0.34 eV on average (55% of their mean size), and too low in 9. Of 24 differences over 0.3 eV between those cases, r²SCAN+rVV10 had the right sign in 24, and was off by 0.26 eV (35%) on average. Most of the references are for a rigid face, where ours relaxes. That of H₂ on Ru is on the way in from the gas, where ours is a later saddle. No precursor was checked. RPBE has no dispersion term, so can put a state that dispersion binds, as it does a large adsorbed molecule, far too high. The methods' agreement is therefore also counted without it."}], "members": [{"member": "bare Ge(100), with buckled dimers (p(2×2))", "r²SCAN+rVV10": 0.25, "HSE06-D3(BJ)": 0.23, "rev-vdW-DF2": 0.3, "RPBE": 0.18}, {"member": "bare TiN(100)", "note": "The program warned of one of its states in RPBE.", "r²SCAN+rVV10": 1.49, "rev-vdW-DF2": 1.42, "RPBE": 1.33}, {"member": "bare cubic TaN(100), distorted", "note": "No path was found."}, {"member": "bare monoclinic HfO₂(-111)", "r²SCAN+rVV10": 0.46, "HSE06-D3(BJ)": 0.47, "rev-vdW-DF2": 0.45, "RPBE": 0.5, "ωB97M-V": 0.47}], "agreement": {"margin": 0.03, "all methods but RPBE": {"on_each_member's_sign": {"agree": 3, "disagree": 0}, "on_each_pair's_order": {"agree": 3, "disagree": 0}}, "all methods": {"on_each_member's_sign": {"agree": 3, "disagree": 0}, "on_each_pair's_order": {"agree": 3, "disagree": 0}}, "rev-vdW-DF2 against r²SCAN+rVV10": {"on_each_member's_sign": {"agree": 3, "disagree": 0}, "on_each_pair's_order": {"agree": 3, "disagree": 0}, "mean_difference": -0.01, "mean_absolute_difference_as_percent_of_the_mean_size": 5.9, "mean_absolute_difference_in_changes_between_members_as_percent_of_their_mean_size": 9.7}, "HSE06-D3(BJ) against r²SCAN+rVV10": {"on_each_member's_sign": {"agree": 2, "disagree": 0}, "on_each_pair's_order": {"agree": 1, "disagree": 0}, "mean_difference": -0.005, "mean_absolute_difference_as_percent_of_the_mean_size": 4.2, "mean_absolute_difference_in_changes_between_members_as_percent_of_their_mean_size": 14.3}, "RPBE against r²SCAN+rVV10": {"on_each_member's_sign": {"agree": 3, "disagree": 0}, "on_each_pair's_order": {"agree": 3, "disagree": 0}, "mean_difference": -0.0633, "mean_absolute_difference_as_percent_of_the_mean_size": 12.3, "mean_absolute_difference_in_changes_between_members_as_percent_of_their_mean_size": 16.1}}}, {"quantity": "the saddle's energy from the gas, in eV", "methods_and_checks": [{"for": ["bare Ge(100), with buckled dimers (p(2×2))", "bare monoclinic HfO₂(-111)"], "about": "Plane-wave PAW DFT on slabs in the DFT code, with no zero-point terms. A learned potential proposed the structures, r²SCAN+rVV10 converged them, and any other method is a single point on those. This sort of step missed our check against measurements. Against 2 measured activation energies of water's and methanol's sticking on Si(001), with zero-point terms added, r²SCAN+rVV10 was off by 0.45 eV on average (123% of their mean size), and too low in each. On the same structures the error was 0.27 eV (74%) in HSE06-D3(BJ), 0.33 eV (92%) in rev-vdW-DF2, 0.15 eV (40%) in RPBE. An apparent activation energy of sticking is only a rough measure of the saddle's energy from the gas. No precursor was checked. RPBE has no dispersion term, so can put a state that dispersion binds, as it does a large adsorbed molecule, far too high. The methods' agreement is therefore also counted without it."}, {"for": ["bare TiN(100)", "bare cubic TaN(100), distorted"], "about": "Plane-wave PAW DFT on slabs in the DFT code, with no zero-point terms. A learned potential proposed the structures, r²SCAN+rVV10 converged them, and any other method is a single point on those. This sort of step missed our check against measurements. Against 10 barriers from the gas to the dissociation of H₂, CH₄ and NH₃ on elemental metals, derived from experiments, r²SCAN+rVV10 was off by 0.34 eV on average (55% of their mean size), and too low in 9. Of 24 differences over 0.3 eV between those cases, r²SCAN+rVV10 had the right sign in 24, and was off by 0.26 eV (35%) on average. Most of the references are for a rigid face, where ours relaxes. That of H₂ on Ru is on the way in from the gas, where ours is a later saddle. No precursor was checked. RPBE has no dispersion term, so can put a state that dispersion binds, as it does a large adsorbed molecule, far too high. The methods' agreement is therefore also counted without it."}], "members": [{"member": "bare Ge(100), with buckled dimers (p(2×2))", "r²SCAN+rVV10": -1.0, "HSE06-D3(BJ)": -1.26, "rev-vdW-DF2": -0.69, "RPBE": 0.11}, {"member": "bare TiN(100)", "note": "The program warned of one of its states in RPBE.", "r²SCAN+rVV10": -2.37, "rev-vdW-DF2": -1.97, "RPBE": -0.21}, {"member": "bare cubic TaN(100), distorted", "note": "No path was found."}, {"member": "bare monoclinic HfO₂(-111)", "r²SCAN+rVV10": -3.01, "HSE06-D3(BJ)": -3.29, "rev-vdW-DF2": -2.44, "RPBE": -0.55, "ωB97M-V": -3.22}], "agreement": {"margin": 0.03, "all methods but RPBE": {"on_each_member's_sign": {"agree": 3, "disagree": 0}, "on_each_pair's_order": {"agree": 3, "disagree": 0}}, "all methods": {"on_each_member's_sign": {"agree": 2, "disagree": 1}, "on_each_pair's_order": {"agree": 3, "disagree": 0}}, "rev-vdW-DF2 against r²SCAN+rVV10": {"on_each_member's_sign": {"agree": 3, "disagree": 0}, "on_each_pair's_order": {"agree": 3, "disagree": 0}, "mean_difference": 0.427, "mean_absolute_difference_as_percent_of_the_mean_size": 20.1, "mean_absolute_difference_in_changes_between_members_as_percent_of_their_mean_size": 12.9}, "HSE06-D3(BJ) against r²SCAN+rVV10": {"on_each_member's_sign": {"agree": 2, "disagree": 0}, "on_each_pair's_order": {"agree": 1, "disagree": 0}, "mean_difference": -0.27, "mean_absolute_difference_as_percent_of_the_mean_size": 13.5, "mean_absolute_difference_in_changes_between_members_as_percent_of_their_mean_size": 1.0}, "RPBE against r²SCAN+rVV10": {"on_each_member's_sign": {"agree": 2, "disagree": 1}, "on_each_pair's_order": {"agree": 3, "disagree": 0}, "mean_difference": 1.91, "mean_absolute_difference_as_percent_of_the_mean_size": 89.8, "mean_absolute_difference_in_changes_between_members_as_percent_of_their_mean_size": 67.2}}}, {"quantity": "the adsorption energy, in eV", "methods_and_checks": [{"for": ["bare Ge(100), with buckled dimers (p(2×2))", "bare monoclinic HfO₂(-111)"], "about": "Plane-wave PAW DFT on slabs in the DFT code, with no zero-point terms. A learned potential proposed the structures, r²SCAN+rVV10 converged them, and any other method is a single point on those. This sort of step missed our check against measurements. Against 2 measured activation energies of water's and methanol's sticking on Si(001), with zero-point terms added, r²SCAN+rVV10 was off by 0.45 eV on average (123% of their mean size), and too low in each. On the same structures the error was 0.27 eV (74%) in HSE06-D3(BJ), 0.33 eV (92%) in rev-vdW-DF2, 0.15 eV (40%) in RPBE. An apparent activation energy of sticking is only a rough measure of the saddle's energy from the gas. No precursor was checked. RPBE has no dispersion term, so can put a state that dispersion binds, as it does a large adsorbed molecule, far too high. The methods' agreement is therefore also counted without it."}, {"for": ["bare TiN(100)", "bare cubic TaN(100), distorted"], "about": "Plane-wave PAW DFT on slabs in the DFT code, with no zero-point terms. A learned potential proposed the structures, r²SCAN+rVV10 converged them, and any other method is a single point on those. This sort of step missed our check against measurements. Against 10 barriers from the gas to the dissociation of H₂, CH₄ and NH₃ on elemental metals, derived from experiments, r²SCAN+rVV10 was off by 0.34 eV on average (55% of their mean size), and too low in 9. Of 24 differences over 0.3 eV between those cases, r²SCAN+rVV10 had the right sign in 24, and was off by 0.26 eV (35%) on average. Most of the references are for a rigid face, where ours relaxes. That of H₂ on Ru is on the way in from the gas, where ours is a later saddle. No precursor was checked. RPBE has no dispersion term, so can put a state that dispersion binds, as it does a large adsorbed molecule, far too high. The methods' agreement is therefore also counted without it."}], "members": [{"member": "bare Ge(100), with buckled dimers (p(2×2))", "r²SCAN+rVV10": -1.25, "HSE06-D3(BJ)": -1.49, "rev-vdW-DF2": -0.99, "RPBE": 0.18}, {"member": "bare TiN(100)", "note": "The program warned of one of its states in RPBE.", "r²SCAN+rVV10": -3.87, "rev-vdW-DF2": -3.38, "RPBE": -1.54}, {"member": "bare cubic TaN(100), distorted", "note": "Its own record lists a doubt.", "r²SCAN+rVV10": -4.63, "rev-vdW-DF2": -4.03, "RPBE": -1.95}, {"member": "bare monoclinic HfO₂(-111)", "r²SCAN+rVV10": -3.48, "HSE06-D3(BJ)": -3.76, "rev-vdW-DF2": -2.89, "RPBE": -1.05, "ωB97M-V": -3.68}], "agreement": {"margin": 0.03, "all methods but RPBE": {"on_each_member's_sign": {"agree": 4, "disagree": 0}, "on_each_pair's_order": {"agree": 6, "disagree": 0}}, "all methods": {"on_each_member's_sign": {"agree": 3, "disagree": 1}, "on_each_pair's_order": {"agree": 6, "disagree": 0}}, "rev-vdW-DF2 against r²SCAN+rVV10": {"on_each_member's_sign": {"agree": 4, "disagree": 0}, "on_each_pair's_order": {"agree": 6, "disagree": 0}, "mean_difference": 0.485, "mean_absolute_difference_as_percent_of_the_mean_size": 14.7, "mean_absolute_difference_in_changes_between_members_as_percent_of_their_mean_size": 10.6}, "HSE06-D3(BJ) against r²SCAN+rVV10": {"on_each_member's_sign": {"agree": 2, "disagree": 0}, "on_each_pair's_order": {"agree": 1, "disagree": 0}, "mean_difference": -0.26, "mean_absolute_difference_as_percent_of_the_mean_size": 11.0, "mean_absolute_difference_in_changes_between_members_as_percent_of_their_mean_size": 1.8}, "RPBE against r²SCAN+rVV10": {"on_each_member's_sign": {"agree": 3, "disagree": 1}, "on_each_pair's_order": {"agree": 6, "disagree": 0}, "mean_difference": 2.22, "mean_absolute_difference_as_percent_of_the_mean_size": 67.0, "mean_absolute_difference_in_changes_between_members_as_percent_of_their_mean_size": 36.6}}}, {"quantity": "the reaction energy, in eV", "methods_and_checks": [{"for": ["bare Ge(100), with buckled dimers (p(2×2))", "bare monoclinic HfO₂(-111)"], "about": "Plane-wave PAW DFT on slabs in the DFT code, with no zero-point terms. A learned potential proposed the structures, r²SCAN+rVV10 converged them, and any other method is a single point on those. This sort of step missed our check against measurements. Against 2 measured activation energies of water's and methanol's sticking on Si(001), with zero-point terms added, r²SCAN+rVV10 was off by 0.45 eV on average (123% of their mean size), and too low in each. On the same structures the error was 0.27 eV (74%) in HSE06-D3(BJ), 0.33 eV (92%) in rev-vdW-DF2, 0.15 eV (40%) in RPBE. An apparent activation energy of sticking is only a rough measure of the saddle's energy from the gas. No precursor was checked. RPBE has no dispersion term, so can put a state that dispersion binds, as it does a large adsorbed molecule, far too high. The methods' agreement is therefore also counted without it."}, {"for": ["bare TiN(100)", "bare cubic TaN(100), distorted"], "about": "Plane-wave PAW DFT on slabs in the DFT code, with no zero-point terms. A learned potential proposed the structures, r²SCAN+rVV10 converged them, and any other method is a single point on those. This sort of step missed our check against measurements. Against 10 barriers from the gas to the dissociation of H₂, CH₄ and NH₃ on elemental metals, derived from experiments, r²SCAN+rVV10 was off by 0.34 eV on average (55% of their mean size), and too low in 9. Of 24 differences over 0.3 eV between those cases, r²SCAN+rVV10 had the right sign in 24, and was off by 0.26 eV (35%) on average. Most of the references are for a rigid face, where ours relaxes. That of H₂ on Ru is on the way in from the gas, where ours is a later saddle. No precursor was checked. RPBE has no dispersion term, so can put a state that dispersion binds, as it does a large adsorbed molecule, far too high. The methods' agreement is therefore also counted without it."}], "members": [{"member": "bare Ge(100), with buckled dimers (p(2×2))", "note": "In rev-vdW-DF2 and RPBE another of its products lies lower.", "r²SCAN+rVV10": -1.14, "HSE06-D3(BJ)": -1.34, "rev-vdW-DF2": -0.65, "RPBE": 0.42}, {"member": "bare TiN(100)", "note": "The program warned of one of its states in RPBE.", "r²SCAN+rVV10": -2.44, "rev-vdW-DF2": -2.03, "RPBE": -0.32}, {"member": "bare cubic TaN(100), distorted", "note": "Its own record lists a doubt.", "r²SCAN+rVV10": -3.7, "rev-vdW-DF2": -3.06, "RPBE": -1.16}, {"member": "bare monoclinic HfO₂(-111)", "r²SCAN+rVV10": -3.19, "HSE06-D3(BJ)": -3.46, "rev-vdW-DF2": -2.61, "RPBE": -0.74, "ωB97M-V": -3.41}], "agreement": {"margin": 0.03, "all methods but RPBE": {"on_each_member's_sign": {"agree": 4, "disagree": 0}, "on_each_pair's_order": {"agree": 6, "disagree": 0}}, "all methods": {"on_each_member's_sign": {"agree": 3, "disagree": 1}, "on_each_pair's_order": {"agree": 6, "disagree": 0}}, "rev-vdW-DF2 against r²SCAN+rVV10": {"on_each_member's_sign": {"agree": 4, "disagree": 0}, "on_each_pair's_order": {"agree": 6, "disagree": 0}, "mean_difference": 0.53, "mean_absolute_difference_as_percent_of_the_mean_size": 20.2, "mean_absolute_difference_in_changes_between_members_as_percent_of_their_mean_size": 9.3}, "HSE06-D3(BJ) against r²SCAN+rVV10": {"on_each_member's_sign": {"agree": 2, "disagree": 0}, "on_each_pair's_order": {"agree": 1, "disagree": 0}, "mean_difference": -0.235, "mean_absolute_difference_as_percent_of_the_mean_size": 10.9, "mean_absolute_difference_in_changes_between_members_as_percent_of_their_mean_size": 3.4}, "RPBE against r²SCAN+rVV10": {"on_each_member's_sign": {"agree": 3, "disagree": 1}, "on_each_pair's_order": {"agree": 6, "disagree": 0}, "mean_difference": 2.17, "mean_absolute_difference_as_percent_of_the_mean_size": 82.8, "mean_absolute_difference_in_changes_between_members_as_percent_of_their_mean_size": 38.8}}}]}